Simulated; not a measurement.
{"formula": "K2Ge4O7", "space_group": "P-3m1", "property": "spin–orbit splittings at the band edges", "method": {"name": "r²SCAN with spin–orbit coupling", "program": "dft", "known_error": "In our tests on 11 semiconductors with no atom heavier than tellurium, r²SCAN's split-off energies were typically 5% under the measured ones (in Carrier and Wei, arXiv:cond-mat/0403409), while its gaps are usually too narrow, and its spin splittings have had only one test against measurement (Sakano et al., arXiv:1205.3005)."}, "notes": ["The bands, and so the gap, were made self-consistent with spin–orbit coupling, with no atom moved.", "The crystal has an inversion, which with time reversal keeps every level twofold, so no band's spins are split.", "Coordinates of k are in the reciprocal axes of the conventional cell.", "The remaining notes are on the crystal's structure and ground state.", "The gap in r²SCAN is typically 20 to 30% too narrow, by our tests."], "structure": {"cell": {"a": 5.541, "c": 7.918}, "sites": [["K", "2d", "1/3", "2/3", 0.4045], ["Ge", "2c", 0, 0, 0.2188], ["Ge", "2d", "1/3", "2/3", 0.8473], ["O", "1a", 0, 0, 0], ["O", "6i", 0.1717, 0.8283, 0.7068]], "relaxed_in": "r²SCAN", "starting_structure": "a guess, made by putting other elements into another crystal's structure, and relaxing or resizing it with learned potentials"}, "values": {"r²SCAN_gap_without_the_coupling_eV": 3.69, "r²SCAN_gap_with_the_coupling_eV": 3.69, "valence_top_at": "near k = (0.12, 0.08, 0)", "conduction_bottom_at": "K", "valence_spin_splitting_meV": 0, "valence_spin_splitting_coefficient_α_eV_Å": 0, "conduction_spin_splitting_meV": 0, "conduction_spin_splitting_coefficient_α_eV_Å": 0}, "ground_state": {"method": "r²SCAN", "program": "dft", "energy_above_hull_meV_per_atom": 0, "magnetic_order": "none"}, "notes_on_the_results": {"notes": ["Without the coupling, neither edge is a threefold level that lies clear of the other bands, so no split-off energy is given."]}, "run_times": {"this_property": ["r²SCAN+SOC single point with band energies (13 atoms, 48 k-points, with a search for the band edges over many further k-points): 12 s on 16 vCPUs (Intel Xeon)."]}}